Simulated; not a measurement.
{"formula": "SrCaCo(PO4)2", "space_group": "P-1", "property": "altermagnetism and spin splitting", "method": {"name": "r²SCAN+U (U = 2.3 eV on Co)", "program": "dft", "known_error": "Its classing of a given order agreed with a second analysis for all 137 antiferromagnets in our tests, so it is as sure as the calculated order and structure."}, "notes": ["The remaining notes are on the crystal's structure and ground state.", "In our tests on oxides, the gap in r²SCAN with a U missed measured ones by 0.5 eV on average, and was about as often too wide as too narrow.", "r²SCAN+U can choose the wrong magnetic order, or give one to a crystal that really has none."], "values": {"is_altermagnet": false, "largest_spin_moment_within_a_sphere_μB": 2.58}, "structure": {"cell": {"a": 5.607, "b": 6.901, "c": 9.411, "alpha": 109.17, "beta": 101.04, "gamma": 99.08}, "sites": [["Sr", "2i", 0.24, 0.1914, 0.4391], ["Ca", "2i", 0.5066, 0.416, 0.1604], ["Co", "2i", 0.1361, 0.8477, 0.0629], ["P", "2i", 0.1088, 0.5816, 0.2785], ["P", "2i", 0.3354, 0.0374, 0.7993], ["O", "2i", 0.0681, 0.4126, 0.1134], ["O", "2i", 0.1184, 0.454, 0.6579], ["O", "2i", 0.122, 0.9683, 0.87], ["O", "2i", 0.1565, 0.8001, 0.2661], ["O", "2i", 0.2344, 0.9959, 0.6279], ["O", "2i", 0.3459, 0.554, 0.3778], ["O", "2i", 0.4592, 0.0884, 0.1807], ["O", "2i", 0.4687, 0.2719, 0.8986]], "relaxed_in": "r²SCAN+U (U = 2.3 eV on Co)", "starting_structure": "a calculated one from the Materials Project"}, "ground_state": {"method": "r²SCAN+U", "program": "dft", "energy_above_hull_meV_per_atom": 18, "magnetic_order": "antiferromagnetic"}, "notes_on_the_results": {"notes": ["In the calculated order, spins are parallel out to 3.18 Å, and opposed in all of the Co–Co pairs at 4.47 Å and in all at 4.82 Å. The real crystal's pattern can be another.", "It isn't an altermagnet, since a translation takes one spin's atoms to the other's, which makes the two spins' bands the same at every k-point. None of the orders that were searched is one."]}}